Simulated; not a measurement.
{"formula": "NiSnO3", "space_group": "R-3", "property": "lattice thermal conductivity", "of": {"temperature_K": 600}, "method": {"name": "the phonons' Boltzmann equation with three-phonon, four-phonon and isotope scattering but none by spins, and wave-like tunnelling between branches, on forces from r²SCAN+U", "program": "The DFT code, phono3py 4.13 and FourPhonon 1.3, with our own scripts for the force constants", "known_error": "In our test of r²SCAN near 300 K on 44 crystals that are bonded in three dimensions, it lay typically 13% above single crystals' measured values and 50% above polycrystals', and one in ten was off by a factor of 2. None of those was a metal or a magnet, or held hydrogen."}, "notes": ["The crystal is taken as perfectly ordered, and any mixing of its elements on one kind of site, as in a solid solution, would usually lower the conductivity, and greatly if their masses differ widely.", "The conductivity is a mean over directions, for the perfect lattice as it is at 0 K, whether or not that survives to this temperature.", "The force constants were fitted to the forces in 70 randomly displaced supercells, with Born charges found by perturbation theory with PBEsol+U, on the crystal as relaxed in that, with a U of 6.2 eV on Ni.", "The forces are those of the antiferromagnetic state that was calculated, at 0 K. Heat that the spins carry is left out, and so is their scattering of phonons. That scattering would lower the lattice's part, above all where the spins are disordered. In our test at 300 K, MnF₂, MnO and MnTe, and NiO and Fe₂O₃ with a U, came out at 0.7 to 1.4 times their measured conductivities, but Cr₂O₃ at 3.4 times.", "The strongest bonds set the cubic forces' share, which says little of a loosely held atom.", "The carriers' medians are weighted by the heat that each mode carries, and that of the free path needn't be the product of the other two. These medians follow whichever modes still carry the heat, so more scattering can raise them.", "Branches are counted from the lowest at each wavevector.", "The phonons' mesh has 1,089 wavevectors, and a listed mode's share of the heat is that of all its equivalent wavevectors together. The modes nearest Γ also stand for the longer waves that the mesh misses, so their shares, and those of the lowest frequencies, depend on the mesh.", "Tunnelling between branches is in the conductivity, and is left out of the shares of the heat and of the medians.", "The heat capacity and the diffusivity too are the vibrations' alone.", "Wavevectors q are in the reciprocal axes of the conventional cell.", "The values leave out spin–orbit coupling.", "The remaining notes are on the crystal's structure and ground state.", "In our tests on oxides of divalent Mn or Ni, the gap in r²SCAN with a U was mostly too narrow, by up to 1.8 eV.", "r²SCAN+U can choose the wrong magnetic order, or give one to a crystal that really has none."], "caution": "The crystal's structure or ground state is in some doubt; see the notes after the results.", "structure": {"cell": {"a": 5.257, "c": 13.988}, "sites": [["Ni", "6c", 0, 0, 0.147], ["Sn", "6c", 0, 0, 0.3536], ["O", "18f", 0.0026, 0.3015, 0.251]], "relaxed_in": "r²SCAN+U (U = 2.4 eV on Ni)", "starting_structure": "a calculated one from the Materials Project"}, "values": {"conductivity_W_per_m_K": 6.3, "conductivity_by_axis_W_per_m_K": {"a": 6.2, "b": 6.2, "c": 6.5}, "isotopically_pure_conductivity_W_per_m_K": 6.3, "conductivity_in_100_nm_grains_W_per_m_K": 4.1, "conductivity_by_axis_within_one_100_nm_grain_W_per_m_K": {"a": 4.2, "b": 4.2, "c": 4.0}, "frequency_below_which_heat_is_carried_in_100_nm_grains_cm-1": {"50%": 90, "90%": 229}, "percent_of_heat_by_the_lowest_three_branches_in_100_nm_grains": 75, "lattice_thermal_diffusivity_mm2_per_s": 1.8, "isochoric_heat_capacity_MJ_per_m3_K": 3.45, "heat_carriers": {"median_free_path_nm": 44, "median_speed_km_per_s": 3.4, "median_lifetime_ps": 9.8, "percent_of_heat_capacity_that_carries_half_the_heat": 0.46}, "frequency_below_which_heat_is_carried_cm-1": {"50%": 66, "90%": 201}, "percent_of_heat_by_frequency_cm-1": {"0 to 25": 7, "25 to 50": 33, "50 to 75": 17, "75 to 100": 17, "100 to 125": 10, "125 to 150": 2, "150 to 175": 2, "175 to 200": 3, "200 to 225": 3, "225 to 250": 2, "over 250": 5}, "percent_of_heat_by_branch": {"1": 17, "2": 40, "3": 27, "4": 2, "5": 1, "6": 1, "7 to 30": 12}, "modes_that_carry_the_most_heat": [{"branch": 3, "at": "q = (1/11, 0, 0)", "equivalent_wavevectors": 6, "frequency_cm-1": 46, "speed_km_per_s": 6.8, "lifetime_ps": 30, "percent_of_heat": 7.7}, {"branch": 2, "at": "q = (1/11, 0, 1/3)", "equivalent_wavevectors": 6, "frequency_cm-1": 37, "speed_km_per_s": 3.5, "lifetime_ps": 93, "percent_of_heat": 6.6}, {"branch": 2, "at": "q = (1/11, 0, 0)", "equivalent_wavevectors": 6, "frequency_cm-1": 24, "speed_km_per_s": 3.5, "lifetime_ps": 72, "percent_of_heat": 5.0}, {"branch": 3, "at": "q = (0, 0, 1/3)", "equivalent_wavevectors": 2, "frequency_cm-1": 48, "speed_km_per_s": 6.0, "lifetime_ps": 48, "percent_of_heat": 4.5}, {"branch": 2, "at": "q = (0, 1/11, 1/3)", "equivalent_wavevectors": 6, "frequency_cm-1": 37, "speed_km_per_s": 3.5, "lifetime_ps": 37, "percent_of_heat": 2.6}, {"branch": 1, "at": "q = (0, 1/11, 1/3)", "equivalent_wavevectors": 6, "frequency_cm-1": 37, "speed_km_per_s": 3.5, "lifetime_ps": 36, "percent_of_heat": 2.5}, {"branch": 1, "at": "q = (1/11, 0, 0)", "equivalent_wavevectors": 6, "frequency_cm-1": 23, "speed_km_per_s": 3.4, "lifetime_ps": 32, "percent_of_heat": 2.1}, {"branch": 3, "at": "q = (1/11, 0, 1/3)", "equivalent_wavevectors": 6, "frequency_cm-1": 66, "speed_km_per_s": 6.1, "lifetime_ps": 9.9, "percent_of_heat": 2.1}], "heat_capacity_weighted_anharmonic_linewidth_percent_of_frequency": 3.2, "cubic_forces_at_classical_thermal_displacements_percent_of_harmonic": 20, "four_phonon_percent_of_heat_carrying_phonons_scattering": 8, "tunnelling_percent_of_conductivity": 7}, "ground_state": {"method": "r²SCAN+U", "program": "dft", "energy_above_hull_meV_per_atom": 52, "magnetic_order": "antiferromagnetic"}, "notes_on_the_results": {"notes": ["The conductivity would be 8% higher without four-phonon scattering, and unchanged in the relaxation-time approximation.", "Our own correction for the longest sound waves, which phono3py's mesh samples poorly, gives 14% of the conductivity.", "The grains' walls are taken to scatter every phonon. The conductivity in grains includes 0.41 W/(m K) of tunnelling, which was calculated again with the walls' scattering added to the modes' widths. The values by axis within one grain include tunnelling.", "Tunnelling isn't calculated again for the mean values without four-phonon scattering and with one isotope of each element, but is held at 0.41 W/(m K).", "By the fitted force constants, the lowest optical mode at Γ is 150 cm⁻¹, moving the atoms mostly along c, with 81% of its kinetic energy on Sn and 16% on Ni; and the lowest mode of the waves that double the cell, at q = (0, 0, 3/2), is 100 cm⁻¹, moving the atoms mostly perpendicular to c, with 79% of its kinetic energy on Sn and 17% on O. A mode can be low because its atoms are heavy, so these shares needn't show which atom is held most loosely.", "A separate calculation of its harmonic spectrum, by frozen waves, found no imaginary mode at its own wavevectors.", "The remaining notes are on the crystal's structure and ground state.", "Another structure of this formula, one built by analogy with a form of PbNiO₃, in space group R3c, lies 30 meV per atom below the crystal."]}, "run_times": {"this_property": ["Drawing of randomly displaced supercells: 3 s on 4 vCPUs (Intel Xeon).", "r²SCAN+U single point, 8 runs (100 atoms, spin-polarised): from 4 s (4 k-points) to 4 s (6 k-points) on one H100 GPU, summing to 31 s.", "r²SCAN+U single point, 47 runs (spin-polarised): from 16 s (60 atoms, 6 k-points) to 81 s (100 atoms, 4 k-points) on 16 vCPUs, summing to 28 min.", "r²SCAN+U single point, 19 runs (spin-polarised): from 37 s (60 atoms, 6 k-points) to 5.0 min (100 atoms, 2×2×2 k-mesh) on 4 vCPUs, summing to 33 min.", "PBEsol+U single point, 2 runs (20 atoms, spin-polarised): 8 s (49 k-points) and 12 s (196 k-points) on 4 vCPUs.", "PBEsol+U relaxation (20 atoms, 49 k-points, spin-polarised, 4 steps): 14 s on 4 vCPUs (AMD EPYC).", "PBEsol+U single point with band energies, 3 runs (20 atoms, 196 k-points, spin-polarised): from 16 s (bands at 18 k-points) to 34 s (bands at 47 k-points) on 4 vCPUs (Intel Xeon 6975P-C), summing to 75 s.", "PBEsol+U DFPT permittivity and Born charges with their ground state (20 atoms, 64 k-points, 256-point k-mesh for the field's response in a reduced basis, spin-polarised): 2.4 min on 32 vCPUs (AMD EPYC).", "phono3py and FourPhonon, phonon Boltzmann transport with three-phonon scattering and randomly sampled four-phonon processes, after a fit of force constants to given forces (10 atoms, 1,089 three-phonon q-points): 4.8 min on 16 vCPUs (AMD EPYC).", "Together these used 12 vCPU-hours and 31 s of an H100."]}}